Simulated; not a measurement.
{"formula": "In2GaAs3", "space_group": "I-4m2", "property": "effective masses", "method": {"name": "r²SCAN+rVV10 without spin–orbit coupling or phonons, as the bare bands' conductivity masses, averaged over each edge's carriers at 300 K", "program": "The DFT code and BoltzTraP2 26.3.1"}, "notes": ["A carrier's mass is the harmonic mean over directions.", "The distance to the next band is the least at one k-point, among the states within 0.1 eV of the edge.", "A density-of-states mass gives the effective density of states at 300 K, and can lie under the conductivity mass where a band isn't parabolic.", "Spin–orbit coupling on its heavy atoms can change the masses markedly.", "Spin–orbit coupling splits a degenerate valence top, and can make the holes' density-of-states mass lighter."], "caution": "Some of these results are doubtful; see the notes after them.", "structure": {"cell": {"a": 4.19, "c": 17.896}, "sites": [["In", "4e", 0, 0, 0.3372], ["Ga", "2a", 0, 0, 0], ["As", "2c", 0, 0.5, 0.25], ["As", "4f", 0, 0.5, 0.5748]], "relaxed_in": "r²SCAN+rVV10", "starting_structure": "a calculated one from the Materials Project"}, "values": {"electron_mass_mₑ": 0.028, "electron_masses_by_direction_mₑ": {"in the ab plane": 0.026, "along c": 0.035}, "electron_density_of_states_mass_mₑ": 0.024, "effective_density_of_conduction_states_at_300_K_per_cm3": 9.3e+16, "conduction_bottom_at": "Γ", "distance_to_the_next_conduction_band_eV": 1.55, "hole_mass_mₑ": 0.35, "hole_masses_by_direction_mₑ": {"in the ab plane": 0.33, "along c": 0.41}, "hole_density_of_states_mass_mₑ": 0.81, "effective_density_of_valence_states_at_300_K_per_cm3": 1.8e+19, "valence_top_at": "Γ", "distance_to_the_next_valence_band_eV": 0.0}, "ground_state": {"method": "r²SCAN+rVV10", "program": "dft", "energy_above_hull_meV_per_atom": 21, "magnetic_order": "none"}, "notes_on_the_results": {"notes": ["Two bands meet at the valence top.", "The gap of these bands, 0.25 eV, is well under HSE06's with spin–orbit coupling, 0.46, so a light band's mass is probably too light.", "The remaining notes are on the crystal's structure and ground state.", "In r²SCAN+rVV10, a gap as narrow as this crystal's is often half the real one, or less."], "on_the_method": {"known_error": "These bands' gap is far from HSE06's, which our tests don't cover, and a light band's mass can then be off by a factor of two or more."}}, "run_times": {"this_property": ["r²SCAN+rVV10 single point with band energies, 2 runs (6 atoms, 144 k-points): 26 s (bands at 116 k-points) and 36 s (bands at 48 k-points) on 4 vCPUs.", "r²SCAN+rVV10 single point with band energies, 4 runs (6 atoms, 144 k-points): from 12 s (bands at 250 k-points) to 31 s (bands at 320 k-points) on 16 vCPUs, summing to 81 s.", "BoltzTraP2, band interpolation and Boltzmann transport (6 atoms, 4 bands, 642 irreducible k-points): 20 s on 4 vCPUs (AMD EPYC).", "Together these used 27 vCPU-minutes."]}}